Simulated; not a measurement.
{"film": "amorphous In–Ga–Zn oxide (In:Ga:Zn = 1:1:4)", "defect": "one H in an oxygen vacancy", "method": "Plane-wave PAW DFT in VASP 6.6.1, with the potentials In_d, Ga_d_GW, Zn, O and H, at 450 eV, in a periodic amorphous cell of about 72 metal atoms, made self-consistent at the one k-point (¼, ¼, ¼). Each run begins with a rough one in PBEsol, which in a charged cell gives a BRMIX warning, as it starts from neutral atoms. Every run is a single point at a structure that r²SCAN relaxed in our DFT code, in a cell that a learned potential had quenched. A defect's structure is a minimum from a search about one site. It needn't be the lowest there, nor its charge the stable one. The cell has one defect for about 100 O, and a uniform background cancels any charge. Its O are matched to the perfect film's by the least movement, which also names any vacant site, and a distance from the defect is from the nearest of that site and its H. r²SCAN and LAK are meta-GGAs, and HSE06 is a screened hybrid. A shift is a core electron's binding energy, as XPS sees it, less its element's mean in the perfect cell. An initial-state shift has no hole, and is that of the depth of r²SCAN's 1s level, for the metals too. A shift with the hole comes from the cost in total energy of taking an electron from one atom's O 1s, In 3d, Ga 2p or Zn 2p shell and out of the cell, while the valence electrons relax, without spin, and the atoms and the other core electrons are held. That cost less the 1s level's depth is set against its mean over eight O, or two atoms of that metal, drawn at random from the perfect cell, and the difference is added to the initial-state shift. A defect's cell is aligned with the perfect one on the levels of the half of the atoms that lie furthest from the defect. The atoms described are any hydroxyl's O, the nearest metal to any H on metal and, where electrons are trapped, the nearby metal or pair of metals whose spheres gain most s electrons in r²SCAN. Beside an H, those must also match the metals that hold the electrons in our DFT code. If that leaves no O or no metal, the most changed one is added, which is that within 4 Å whose 1s level the defect moves most, up or down. In, Ga and Zn count as bonded to O within 2.65, 2.35 and 2.5 Å, and to H within 2.45, 2.2 and 2.25, and H to O within 1.3.", "film's_making": "The film is modelled by 6 cubic, periodic and stoichiometric cells of 156 atoms, with no surface and no hydrogen of their own. A learned potential cooled each from a melt, at 10 K/ps from 1,900 to 700 K, at no pressure. 2 more of this film's cells were dropped for beginning to crystallise. r²SCAN relaxed the cells to zero pressure, though a cube keeps a shear stress of about 1 GPa, and aged them: it put a vacancy (neutral, and +2) or a proton at each O, or a hydride beside each metal atom, relaxed, undid that and relaxed again, and kept any form that was over 0.04 eV lower with no O–O or metal–metal bond. A wider search can still find lower ones. A sputtered or ALD film isn't made so, and its structure may differ.", "known_errors": "An initial-state shift can have the wrong sign beside a defect: in our first 450 or so defects, r²SCAN's hole added 0.4 to 1.0 eV at a hydroxyl, and took 0.3 to 1.0 eV from a metal with trapped electrons, 0.2 ± 0.1 from a hydride's metal and 0.1 ± 0.2 from an O beside a vacancy. Beside a charged defect that was alone, with no free carriers, the shifts would be roughly 0.2 eV higher for each positive charge and lower for each negative one, which can be 100% of them, and that isn't added. The few drawn atoms leave the zero of the shifts with a hole unsure by about 0.04 eV, or 8% of a shift of 0.5 eV. In five defects' cells, a cutoff of 600 eV or four k-points moved r²SCAN's shifts by at most 0.01 eV, or 2% of their mean size. Between gases, such shifts were within about 5% of those of PySCF with all electrons, though each metal had only two or three gases. No larger cell was tried, and no second code has repeated a film.", "lab_check": "Against hydroxyls' measured O 1s shifts in eight crystalline hydroxides and oxyhydroxides, r²SCAN's were 14% (0.16 eV) off on average, mostly too small, which passes our bar of 25%. LAK's and HSE06's were 12% off. In amorphous InGaZnO₄, ZnGa₂O₄ and ZnAl₂O₄, seven separations of O 1s from a metal's line, less the same in that metal's own oxide, were 92% (0.23 eV) off in r²SCAN, which misses that bar, though the sources themselves scatter by 0.1 to 0.3 eV. The shifts of metal–metal bonds in GaSe and InSe had the right sign and were 33% too small, but are too few for a test. No shift at a vacancy or a hydride was checked.", "series": "XPS shifts: single H atoms in oxygen vacancies in amorphous In–Ga–Zn oxide (In:Ga:Zn = 1:1:4)", "cell": {"name": "cell 1, site 83", "atoms_with_no_defect": "In12 Ga12 Zn48 O84", "side_Å": 12.49, "film's_density_g/cm³": 5.7}, "charge": "−1", "hydrogen_is": "H on metal", "metals_about_the_vacant_site_in_the_perfect_film": "Ga2Zn", "atoms_within_4_Å_of_the_defect_or_described_below,_by_their_numbers_in_this_cell,_xyz_in_Å": "the vacant site: -0.18 0.25 0.30; H 155: 0.00 0.00 0.00; Ga 17: 1.11 0.95 -0.77; Zn 40: -1.21 -1.18 -0.34; O 110: -0.39 2.45 1.34; O 129: -2.79 0.10 -0.54; Ga 21: -0.70 1.34 2.77; O 131: 0.32 -2.42 1.36; O 127: 0.16 2.15 -1.79; O 78: 2.32 -0.19 -1.57; O 88: -0.59 -2.10 -1.93; O 93: 0.79 0.21 3.10; O 83: 2.17 2.07 0.24; O 124: -2.37 0.44 2.34; Ga 18: 1.42 -1.40 2.43; O 153: 2.81 -0.66 1.42; Zn 26: 1.31 -1.64 -2.44; Ga 23: -3.05 1.92 -0.33; O 98: -2.62 -2.42 0.42; Zn 53: -0.91 1.38 -3.26; Zn 32: 3.03 1.20 1.81; O 114: 0.36 -0.07 -3.66; Zn 71: 1.32 3.51 1.21; Zn 65: -3.56 -0.93 1.38; In 5: 3.43 -1.57 -0.37; Zn 63: 1.20 -3.76 0.21; O 143: 2.18 -3.06 -1.28; Zn 42: -1.25 2.28 4.95", "about_this_form": ["A wider search in r²SCAN has since found a lower form at this site and charge.", "In r²SCAN this form's highest filled level lies over the conduction edge or within 0.3 eV of it, so in a larger cell the band may take its electrons.", "Its H is bonded as at charge +1, and metals nearby trap the two further electrons. Except in Ga-rich films with no In, such forms nearly always lie over their site's form at +1 in HSE06, even with the Fermi level at the conduction edge."], "atoms": [{"line": "O 1s of atom 110", "is": "the most changed O within 4 Å", "neighbours_(and_how_many_O_each_metal_has)": "Ga at 1.83 Å (3 O), Zn at 1.90 Å (4 O), Zn at 2.02 Å (5 O)", "from_the_defect_Å": 2.44, "in_the_perfect_film": "Ga at 1.81 Å (4 O), Zn at 1.86 Å (4 O), Zn at 2.03 Å (5 O)", "moved_from_there_Å": 0.87, "initial-state_shift_in_r²SCAN_eV": -0.72, "of_which_the_change_from_the_perfect_film_eV": -0.37, "shift_with_the_hole_eV": {"r²SCAN": -0.96, "LAK": -1.01, "HSE06": -1.07}}, {"line": "Ga 2p of atom 17", "is": "the nearest metal to an H on metal", "neighbours": "O at 1.84, 1.84 and 1.84 Å; H at 1.65 Å; nearest metal Zn at 3.09 Å", "from_the_defect_Å": 1.65, "in_the_perfect_film": "O at 1.82, 1.85, 1.85 and 1.86 Å; nearest metal Zn at 3.11 Å", "moved_from_there_Å": 0.07, "initial-state_shift_in_r²SCAN_eV": 0.04, "of_which_the_change_from_the_perfect_film_eV": 0.31, "shift_with_the_hole_eV": {"r²SCAN": -0.12, "LAK": -0.14, "HSE06": -0.13}}, {"line": "Zn 2p of atom 42", "is": "a metal with a share of the trapped electrons", "neighbours": "O at 2.04, 2.11, 2.29 and 2.44 Å; nearest metal Ga at 2.44 Å", "from_the_defect_Å": 5.19, "in_the_perfect_film": "O at 2.03, 2.04, 2.05, 2.24 and 2.31 Å; nearest metal In at 3.03 Å", "moved_from_there_Å": 0.6, "s_electrons_gained_in_r²SCAN": 0.12, "initial-state_shift_in_r²SCAN_eV": 0.46, "of_which_the_change_from_the_perfect_film_eV": 0.16, "shift_with_the_hole_eV": {"r²SCAN": -0.28, "LAK": -0.33, "HSE06": -0.42}}, {"line": "Ga 2p of atom 21", "is": "a metal with a share of the trapped electrons", "neighbours": "O at 1.83, 1.90 and 1.95 Å; nearest metal Zn at 2.44 Å", "from_the_defect_Å": 2.75, "in_the_perfect_film": "O at 1.81, 1.85, 1.86 and 1.88 Å; nearest metal Zn at 3.10 Å", "moved_from_there_Å": 0.9, "s_electrons_gained_in_r²SCAN": 0.11, "initial-state_shift_in_r²SCAN_eV": -0.28, "of_which_the_change_from_the_perfect_film_eV": -0.12, "shift_with_the_hole_eV": {"r²SCAN": -1.0, "LAK": -1.09, "HSE06": -1.14}}], "other_atoms_within_4_Å": {"columns": "the atom (and its neighbours), its distance from the defect in Å, its initial-state shift in r²SCAN, and the change in that from the perfect film, in eV", "rows": ["Zn 40 (3 O and 1 H, was 4 O) 1.72 0.59 0.52", "O 129 (Ga2Zn2) 2.75 0.41 -0.04", "O 131 (GaZn2) 2.79 -0.05 0.22", "O 127 (InGaZn) 2.80 -0.16 -0.12", "O 78 (InGaZn) 2.81 -0.48 -0.05", "O 88 (Zn4) 2.91 -0.03 -0.04", "O 93 (Ga2Zn) 2.97 -0.19 -0.14", "O 83 (GaZn3) 2.97 -0.14 -0.05", "O 124 (GaZn3) 3.00 -0.04 -0.34", "Ga 18 (4 O) 3.14 -0.12 0.07", "O 153 (InGaZn) 3.21 -0.39 -0.08", "Zn 26 (5 O) 3.22 -0.43 0.02", "Ga 23 (4 O) 3.38 0.32 -0.02", "O 98 (Zn4) 3.59 0.08 -0.05", "Zn 53 (4 O) 3.66 -0.38 -0.17", "Zn 32 (4 O) 3.67 -0.14 -0.07", "O 114 (InZn3) 3.68 -0.92 -0.07", "Zn 71 (5 O) 3.71 -0.47 0.11", "Zn 65 (5 O) 3.73 -0.01 -0.11", "In 5 (5 O) 3.79 -0.61 -0.03", "Zn 63 (4 O) 3.95 -0.07 0.13", "O 143 (InZn3) 3.97 -0.12 0.00"]}, "initial-state_shifts_in_r²SCAN_of_the_cell's_83_O": {"mean_change_from_the_perfect_film_of_the_13_within_4_Å_eV": -0.09, "greatest_eV": {"here": 0.78, "at_the_same_sites_in_the_perfect_film": 0.8}, "number_over_+0.8_eV": {"here": 0, "at_the_same_sites_in_the_perfect_film": 1}}, "rough_addition_to_the_shifts_beside_the_defect_if_it_were_alone,_with_no_background_or_free_carriers,_as_a_point_charge_in_the_film's_calculated_static_permittivity_eV": -0.23, "mean_seconds_for_one_hole_on_16_vCPUs,_with_the_last_two_starting_from_r²SCAN's_orbitals": {"the start in PBEsol": 243, "r²SCAN": 367, "LAK": 464, "HSE06": 2613}, "run_times": ["r²SCAN ground state, with core levels and field gradients, in VASP, 2 runs (156 atoms): 672 to 739 s each on 16 vCPUs (AMD EPYC).", "single points with a core hole in r²SCAN, then LAK, then HSE06, in VASP, 4 runs (156 atoms): 3,123 to 4,483 s each on 16 vCPUs (AMD EPYC, Intel Xeon).", "LAK ground state, with core levels and field gradients, in VASP (156 atoms): 966 s on 16 vCPUs (AMD EPYC).", "HSE06 ground state, with core levels and field gradients, in VASP (156 atoms): 3,156 s on 16 vCPUs (AMD EPYC)."]}